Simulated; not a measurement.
{"formula": "K3TlBe2F8", "space_group": "P-3m1", "property": "spin–orbit splittings at the band edges", "method": {"name": "r²SCAN with spin–orbit coupling", "program": "dft", "known_error": "In our tests on 11 semiconductors with no atom heavier than tellurium, r²SCAN's split-off energies were typically 5% under the measured ones (in Carrier and Wei, arXiv:cond-mat/0403409), while its gaps are usually too narrow, and its spin splittings have had only one test against measurement (Sakano et al., arXiv:1205.3005)."}, "notes": ["The bands, and so the gap, were made self-consistent with spin–orbit coupling, with no atom moved.", "The crystal has an inversion, which with time reversal keeps every level twofold, so no band's spins are split.", "The remaining notes are on the crystal's structure and ground state.", "Without spin–orbit coupling, the gap in r²SCAN of a halide of Tl or Pb is typically about 10% too narrow.", "With spin–orbit coupling a gap in r²SCAN is usually too narrow, so it needn't be nearer the real one than the gap without."], "values": {"r²SCAN_gap_without_the_coupling_eV": 4.98, "r²SCAN_gap_with_the_coupling_eV": 4.76, "valence_top_at": "H", "conduction_bottom_at": "M", "valence_spin_splitting_meV": 0, "valence_spin_splitting_coefficient_α_eV_Å": 0, "conduction_spin_splitting_meV": 0, "conduction_spin_splitting_coefficient_α_eV_Å": 0}, "structure": {"cell": {"a": 5.581, "c": 8.605}, "sites": [["K", "1a", 0, 0, 0], ["K", "2d", "1/3", "2/3", 0.2613], ["Tl", "1b", 0, 0, 0.5], ["Be", "2d", "1/3", "2/3", 0.8001], ["F", "2d", "1/3", "2/3", 0.977], ["F", "6i", 0.1822, 0.8178, 0.7372]], "relaxed_in": "r²SCAN", "starting_structure": "a calculated one from the Alexandria database"}, "ground_state": {"method": "r²SCAN", "program": "dft", "energy_above_hull_meV_per_atom": 59, "magnetic_order": "none"}, "notes_on_the_results": {"notes": ["Without the coupling, neither edge is a threefold level that lies clear of the other bands, so no split-off energy is given."]}, "run_times": {"this_property": ["r²SCAN+SOC single point with band energies (14 atoms, 48 k-points, with a search for the band edges over many further k-points): 13 s on 16 vCPUs (Intel Xeon)."]}}